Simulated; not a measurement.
{"formula": "Tl2SrTe2", "space_group": "R-3m", "property": "orbital make-up of the electronic states", "method": {"name": "r²SCAN+rVV10, with Löwdin's projections of the states", "program": "our DFT code", "known_error": "In our tests on 61 crystals, our DFT code and VASP agreed within 0.05 eV on a centre and 1 point on a share nine times in ten, but another choice of orbitals often changes a share by 10 to 60% of itself, and typically moves a centre by 0.1 eV, or by 0.3 for an early metal's d and 0.7 for a metal's p."}, "notes": ["Our DFT code projects the states on free atoms' orbitals, made orthogonal by Löwdin's method, and our own script averages over energy, so counts and shares are approximate.", "A shell's centre is the mean energy of the middle 80% of its filled states, over all its element's atoms, and its marks are the means around their 10% and 90% points. Its count includes its share of the bonds, so a formally empty shell has one too.", "Energies are from the valence-band top, and states are counted down to −17 eV. A shell may have gaps between its marks, so its centre is a mean and needn't be a level. Weight in a distant band can pull a mark far out, and the centre too.", "The shares of the highest filled and the lowest empty state are means over any states that are degenerate with them. Those within 0.3 eV can differ, since a flatter band nearby can outweigh that state.", "The rest of the states lies in shells that aren't named, such as most elements' outer s, or in no orbital, as between the atoms. Most metals' empty p shells aren't projected on, so their neighbours' counts and shares take in part of that weight.", "The empty d shell of Sr is projected on for the shares, and not for the counts.", "The d shell of Sr is wide enough to take in part of the neighbours' states, so its weight in the filled states can be too high.", "These states are calculated without spin–orbit coupling, which would split Te 5p and Tl 6p.", "The remaining notes are on the crystal's structure and ground state.", "The gap in r²SCAN+rVV10 is typically 20 to 30% too narrow, by our tests.", "With spin–orbit coupling a gap in r²SCAN+rVV10 is usually too narrow, so it needn't be nearer the real one than the gap without."], "values": {"filled_shells": {"Tl 6s": {"electrons_per_atom": 1.7, "centre_eV": -5.49, "lower_mark_eV": -7.4, "upper_mark_eV": -1.4}, "Tl 6p": {"electrons_per_atom": 1.3, "centre_eV": null, "lower_mark_eV": null, "upper_mark_eV": -1.6}, "Te 5s": {"electrons_per_atom": 1.8, "centre_eV": -10.77, "lower_mark_eV": -11.8, "upper_mark_eV": -9.3}, "Te 5p": {"electrons_per_atom": 4.8, "centre_eV": -2.12, "lower_mark_eV": -4.2, "upper_mark_eV": -1.2}}, "shares_within_0.3_eV_of_the_valence_band_top_percent": {"Te 5p": 68, "Tl 6s": 23, "Sr 4d": 3, "Tl 6p": 3, "Te 5s": 1, "the rest": 1}, "shares_within_0.3_eV_of_the_conduction_band_bottom_percent": {"Tl 6p": 51, "Te 5p": 11, "Sr 4d": 10, "Tl 6s": 9, "Te 5s": 5, "the rest": 14}, "shares_of_the_highest_filled_state_percent": {"Te 5p": 72, "Tl 6s": 25, "Te 5s": 2, "the rest": 2}, "shares_of_the_lowest_empty_state_percent": {"Tl 6p": 50, "Sr 4d": 11, "Tl 6s": 8, "Te 5p": 8, "Te 5s": 5, "the rest": 18}}, "structure": {"cell": {"a": 4.721, "c": 27.992}, "sites": [["Tl", "6c", 0, 0, 0.2033], ["Sr", "3a", 0, 0, 0], ["Te", "6c", 0, 0, 0.402]], "relaxed_in": "r²SCAN+rVV10", "starting_structure": "a calculated one from the Alexandria database"}, "ground_state": {"method": "r²SCAN+rVV10", "program": "our DFT code", "energy_above_hull_meV_per_atom": 27, "magnetic_order": "none"}, "notes_on_the_results": {"notes": ["Part of Tl 6p lies far down, among the s bands, which pull its lower mark down to −10.5 eV, and can pull its centre too, which comes out at −3.89 eV, so neither is given as a value."]}, "run_times": {"this_property": ["Our DFT code, r²SCAN+rVV10 single point with density of states, 2 runs (5 atoms, 6×6×6 k-mesh, 14×14×14 k-mesh for the density of states): 10 to 23 s each on 16 vCPUs.", "Of these, the runs added for the analysis of the shells (methods run: r²SCAN+rVV10) used 6.1 vCPU-minutes.", "Of these, the runs added for the analysis of the band edges (methods run: r²SCAN+rVV10) used 2.7 vCPU-minutes.", "A calculation may also rest on runs that weren't added for it."]}}